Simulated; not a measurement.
{"formula": "MgIn2S4", "space_group": "Imma", "property": "relaxed structure and ground state", "method": {"name": "vdW-DF2", "program": "VASP 6.6.1", "in_general": "The crystal is relaxed with density functional theory in VASP, a plane-wave PAW code, using vdW-DF2, a nonlocal van der Waals functional, with spin. DFT starts from a learned potential's guess (PET-MAD or PET-OMat) where that lies near the starting structure, and from the starting structure too where the guess goes far. A few collinear magnetic orders are tried wherever a moment survives, and the relaxation keeps the starting symmetry unless such an order lowers it. All this is at 0 K, for perfectly ordered crystals, without zero-point energy, spin–orbit coupling or a Hubbard U. VASP gives the energies, forces and stresses, and our own optimiser moves the atoms and the cell, with the stress corrected for the finite cutoff.", "caveats": ["The real crystal is a cubic spinel that is mostly inverse, with Mg and In mixed on the octahedral sites. This is an ordered model of the wholly inverse one, in Imma, whose a and b axes lie at 45° to the cube's."]}, "structure": {"cell": {"a": 7.876, "b": 7.815, "c": 11.029}, "sites": [["Mg", "4a", 0, 0, 0], ["In", "4c", 0.25, 0.25, 0.25], ["In", "4e", 0, 0.25, 0.6155], ["S", "8h", 0, 0.0113, 0.2395], ["S", "8i", 0.2251, 0.25, 0.0073]], "relaxed_in": "vdW-DF2", "starting_structure": "a guess, made by putting its elements into the structure of NiFe2O4 from the Materials Project", "before_relaxation": {"space_group": "Imma", "cell": {"a": 7.584, "b": 7.587, "c": 10.657}, "sites": [["Mg", "4a", 0, 0, 0], ["In", "4c", 0.25, 0.25, 0.25], ["In", "4e", 0, 0.25, 0.6225], ["S", "8h", 0, 0.0135, 0.2477], ["S", "8i", 0.2404, 0.25, 0.0084]]}}, "values": {"volume_Å3_per_atom": 24.24, "density_g_per_cm3": 3.74, "formation_energy_eV_per_atom": -0.919, "band_gap_eV": 0.49, "least_direct_gap_eV": 0.49, "magnetic_order": "none"}, "notes_on_the_results": {"notes": ["Relaxed MgIn₂S₄: space group Imma, 14 atoms in the primitive cell, 24.24 Å³ per atom, 3.74 g/cm³", "Neighbours: Mg has 6 S at 2.64 Å [MgS₆ octahedron, angles 84 to 96°]. In1 has 6 S (2 at 2.68 and 4 at 2.71 Å) [InS₆ octahedron, angles 85 to 95°]. In2 has 4 S (2 at 2.55 and 2 at 2.59 Å) [InS₄ tetrahedron, angles 104 to 116°]. S1 has 3 In (1 at 2.59 and 2 at 2.71 Å) and 1 Mg at 2.64 Å. S2 has 2 In at 2.55 and 2.68 Å and 2 Mg at 2.64 Å. The shortest Mg–Mg distance is 3.91 Å, Mg–In 3.91 Å and In–In 3.94 Å.", "Formation energy: −0.919 eV per atom, from hcp Mg (space group P6_3/mmc), tetragonal In (space group I4/mmm) and orthorhombic S₈ (space group Fddd).", "Magnetism: no moments survive from a start with parallel spins.", "Band gap (vdW-DF2): 0.49 eV, direct, at Γ."]}, "run_times": {"this_calculation": ["The learned potential PET-MAD, first guess at the structure, which DFT may not use (14 atoms): 12 s on 4 vCPUs (Intel Xeon).", "VASP, vdW-DF2 single point, 2 runs (14 atoms): 76 s (16 k-points, spin-polarised, light settings) and 4.0 min (72 k-points) on 16 vCPUs (Intel Xeon).", "The learned potential PET-OMat, finite-difference Hessian to precondition DFT's relaxation (14 atoms): 9 s on 4 vCPUs (AMD EPYC).", "VASP, vdW-DF2 relaxation (14 atoms, 3×3×3 k-mesh, 4 steps): 4.2 min on 16 vCPUs (Intel Xeon).", "VASP, vdW-DF2 single point with band energies (14 atoms, 72 k-points, bands at 96 k-points): 6.8 min on 16 vCPUs (Intel Xeon).", "Together these used 4.4 vCPU-hours."]}}